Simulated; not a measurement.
{"formula": "Sr2SnAs2", "space_group": "P4/mbm", "property": "optical response and colour of a metal", "method": {"name": "r²SCAN+rVV10", "program": "dft", "known_error": "In our tests on 21 metals, its reflectance near 633 nm missed the measured one by 4 percentage points in the median, but by 19 to 28 in copper, TiN and AuAl₂, and in an earlier test by 38 in VN."}, "notes": ["The spectrum is that of independent particles, without local fields or spin–orbit coupling. The free electrons' damping isn't calculated, but taken as 0.1 eV. The transitions between bands are smeared by 0.1 eV, and their lifetimes, which would smooth peaks and dips, are left out.", "The lowest plasmon is taken as the first energy at which ε₁ rises through zero with an ε₂ under 2, or under 5 if that zero is sharp. The strongest peak of energy loss can lie far higher. Over 8 eV ε₁ often grazes zero, so the plasmon can be many eV wide, and another zero could have counted. Its energy hasn't been tested against measurement."], "values": {"unscreened_plasma_energy_of_free_electrons_eV": 3.4, "polarisation_of_plasmon_and_onset": "none, as they are those of the mean ε", "lowest_plasmon_eV": 13.11, "interband_onset_eV": null, "reflectance_percent": {"450 nm": 41, "550 nm": 38, "633 nm": 37, "650 nm": 38}, "permittivity_at_633_nm": {"ε1": 3.7, "ε2": 13}, "dip_in_reflectance": {"wavelength_nm": 400, "reflectance_percent": 36}, "interband_ε2": {"0.5 eV": 36, "0.75 eV": 21, "1 eV": 17, "1.25 eV": 14, "1.5 eV": 14, "2 eV": 13, "3 eV": 9.0, "5 eV": 6.1}, "colour_CIELAB": {"L*": 69, "a*": -2, "b*": -3, "C*": 4}, "sunlight_absorbed_by_an_opaque_piece_percent": 50, "daylight_through_a_10_nm_film_percent": 44, "width_of_hyperbolic_range_eV": 0.0, "absorption_of_a_small_sphere_in_water_um2_per_um3": {"400 to 700 nm": 15, "700 to 1350 nm": 13}, "mean_interband_ε2_from_800_to_2500_nm": 18}, "structure": {"cell": {"a": 7.833, "c": 4.471}, "sites": [["Sr", "4g", 0.1778, 0.6778, 0], ["Sn", "2b", 0, 0, 0.5], ["As", "4h", 0.3811, 0.8811, 0.5]], "relaxed_in": "r²SCAN+rVV10", "starting_structure": "a calculated one from the Alexandria database"}, "ground_state": {"method": "r²SCAN+rVV10", "program": "dft", "energy_above_hull_meV_per_atom": 133, "magnetic_order": "none"}, "notes_on_the_results": {"notes": ["A reflectance is a flat surface's at normal incidence, and the colour is that of its mirror reflection in daylight. They and ε are means over polarisations. The film is free-standing, and the sunlight is AM1.5G. The sphere is far smaller than the wavelength, and a value for a range is a mean over photon energy. The dip is the lowest clear local minimum from 390 to 750 nm, and its place is only rough.", "The crystal is so anisotropic that the film is calculated from the whole tensor of ε, and not from its mean. The film's value is the daylight that passes through flat grains which are much wider than the wavelength, averaged over all their orientations, for unpolarised light that falls face on. A single crystal 10 nm thick would pass 22 to 51%, depending on its orientation. A film whose grains are far smaller than its thickness would pass 36%, by Bruggeman's effective medium. We haven't tested either model of the grains against a measured film, and grains of a size between them can give a value outside both.", "The free electrons' plasma energy is 3.40 eV (3.4 across c and 3.5 along c). The mean ε₁ first rises through zero at 1.22 eV, but with an ε₂ of 15 that is too damped to count as a plasmon. The lowest zero that is sharp, or has little loss, is the plasmon at 13.11 eV.", "Up to 8 eV, the mean ε₂ of the transitions between bands has a local peak of 12 at 3.8 eV. It is already over 1 at 0.3 eV, the lowest energy that is looked at, so no onset is given. A clear window, in which it stays under 1 just above the plasmon, is looked for only where the plasmon lies under 5 eV.", "At 633 nm, by axis, ε is 5.0 + 19i across c and 1.0 + 2.1i along c. Depending on the polarisation, it reflects 49% across c and 13% along c, a contrast of 36 points.", "Between 0.5 and 5 eV, a small sphere of it in water absorbs with its most prominent peak at 1.45 eV, where its cross-section for each volume is 24 μm² per μm³ and ε is −3.5 + 2.6i for the polarisation that absorbs most. By 5 eV that cross-section has risen further, to 76. The sphere's plasmon needs ε₁ near −3.5 and a small ε₂.", "From 3.52 eV to 6.35 eV, ε₁ is negative for one polarisation and positive for another, and that is the widest of several such stretches. But to count as hyperbolic it has to be larger in size than ε₂ in both, and no such range is 0.05 eV wide. Within that stretch it comes nearest at 4.24 eV, where ε is −5.8 + 9.4i across c and 6.8 + 6.2i along c."]}, "run_times": {"this_property": ["r²SCAN+rVV10 single point with independent-particle optics (10 atoms, 216 k-points, 161 bands, k·p interpolation between the k-points): 83 s on 4 vCPUs (Intel Xeon)."]}}